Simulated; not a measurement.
{"formula": "PdRhTe", "space_group": "Pnma", "property": "optical response and colour of a metal", "method": {"name": "r²SCAN", "program": "dft", "known_error": "In our tests on 21 metals, its reflectance near 633 nm missed the measured one by 4 percentage points in the median, but by 19 to 28 in copper, TiN and AuAl₂, and in an earlier test by 38 in VN."}, "notes": ["The spectrum is that of independent particles, without local fields or spin–orbit coupling. The free electrons' damping isn't calculated, but taken as 0.1 eV. The transitions between bands are smeared by 0.1 eV, and their lifetimes, which would smooth peaks and dips, are left out.", "A reflectance is a flat surface's at normal incidence, and the colour is that of its mirror reflection in daylight. They and ε are means over polarisations. The film is free-standing and has that mean ε, and the sunlight is AM1.5G. The sphere is far smaller than the wavelength, and a value for a range is a mean over photon energy.", "The lowest plasmon is taken as the first energy at which ε₁ rises through zero with an ε₂ under 2, or under 5 if that zero is sharp. The strongest peak of energy loss can lie far higher. Over 8 eV ε₁ often grazes zero, so the plasmon can be many eV wide, and another zero could have counted. Its energy hasn't been tested against measurement."], "values": {"unscreened_plasma_energy_of_free_electrons_eV": 3.91, "least_unscreened_plasma_energy_over_polarisations_eV": 3.33, "polarisation_of_plasmon_and_onset": "along b", "lowest_plasmon_eV": 16.49, "interband_onset_eV": null, "reflectance_percent": {"450 nm": 50, "550 nm": 56, "633 nm": 57, "650 nm": 57}, "permittivity_at_633_nm": {"ε1": -2.7, "ε2": 21}, "interband_ε2": {"0.5 eV": 59, "0.75 eV": 45, "1 eV": 29, "1.25 eV": 28, "1.5 eV": 22, "2 eV": 20, "3 eV": 10, "5 eV": 5.4}, "plasmonic_quality_−ε1/ε2_at_633_nm": 0.13, "colour_CIELAB": {"L*": 80, "a*": -1, "b*": 5, "C*": 5}, "sunlight_absorbed_by_an_opaque_piece_percent": 41, "daylight_through_a_10_nm_film_percent": 25, "width_of_hyperbolic_range_eV": 0.0, "absorption_of_a_small_sphere_in_water_um2_per_um3": {"400 to 700 nm": 19, "700 to 1350 nm": 5.6}, "mean_interband_ε2_from_800_to_2500_nm": 35}, "structure": {"cell": {"a": 8.92, "b": 3.934, "c": 6.236}, "sites": [["Pd", "4c", 0.0717, 0.25, 0.153], ["Rh", "4c", 0.3796, 0.25, 0.9831], ["Te", "4c", 0.1443, 0.25, 0.743]], "relaxed_in": "r²SCAN", "starting_structure": "a calculated one from the Alexandria database"}, "ground_state": {"method": "r²SCAN", "program": "dft", "energy_above_hull_meV_per_atom": 20, "magnetic_order": "none"}, "notes_on_the_results": {"notes": ["The free electrons' plasma energy is 3.91 eV (3.3 along a, 4.2 along b and 4.1 along c). The plasmon is given for light polarised along b, where the crystal conducts best. That polarisation's ε₁ first rises through zero at 4.88 eV, but with an ε₂ of 4.8 that is too damped to count as a plasmon. With such a loss a zero counts only if its width is under a fifth of its energy, and this one's width is 2.33 eV. The lowest zero that is sharp, or has little loss, is the plasmon at 16.49 eV.", "For light polarised along b, the ε₂ of the transitions between bands is already over 1 at 0.3 eV, the lowest energy that is looked at, so no onset is given. A clear window, in which it stays under 1 just above the plasmon, is looked for only where the plasmon lies under 5 eV.", "The absorption of a small sphere of it in water has no strong, clear peak between 0.5 and 5 eV, but rises to 63 μm² per μm³ by 5 eV. The sphere's plasmon needs ε₁ near −3.5 and a small ε₂.", "From 3.87 eV to 4.88 eV, ε₁ is negative for one polarisation and positive for another, and that is the widest of several such stretches. But to count as hyperbolic it has to be larger in size than ε₂ in both, and no such range is 0.05 eV wide. Within that stretch it comes nearest at 4.40 eV, where ε is 0.89 + 7.3i along a, −0.90 + 7.2i along b and 0.73 + 7.8i along c."]}, "run_times": {"this_property": ["r²SCAN single point with independent-particle optics (12 atoms, 288 k-points, 144-point k-mesh for the optics, 209 bands, k·p interpolation between the k-points): 3.2 min on 4 vCPUs (Intel Xeon)."]}}